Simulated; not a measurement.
{"formula": "TmPt3", "space_group": "Pm-3m", "property": "relaxed structure and ground state", "method": {"name": "PBE", "program": "our DFT code", "in_general": "The crystal is relaxed with density functional theory in our DFT code, a plane-wave PAW code, using PBE, a GGA functional, with spin. DFT starts from a learned potential's guess (PET-MAD or PET-OMat) where that lies near the starting structure, and from the starting structure too where the guess goes far. A few collinear magnetic orders are tried wherever a moment survives, and the relaxation keeps the starting symmetry unless such an order lowers it. All this is at 0 K, for perfectly ordered crystals, without zero-point energy, spin–orbit coupling, a Hubbard U or long-range dispersion forces.", "caveats": ["Holding 4f in the core can leave false steps in formation energy against La and Lu, which keep it in the valence. We haven't measured them in PBE. A frozen 4f shell overstates the lanthanides' contraction. In our r²SCAN tests against measured cells, insulators' volumes were typically 2% too large with Pr or Nd and 1 to 2% too small with Dy to Tm, against 0.5% too large with Y, La or Lu.", "Our PAW files hold the 4f electrons of Tm in the core, as those of a trivalent ion, so its 4f moments and levels are left out unless a method treats that shell by name."]}, "notes": ["Tm is calculated as trivalent, with its 4f electrons held in the core, so their moment and levels are left out. Its PAW file is pslibrary's, regenerated by Quantum ESPRESSO 7.5's atomic code with an added f projector that was set by agreement with VASP.", "Holding 4f in the core can leave false steps in formation energy against La and Lu, which keep it in the valence. We haven't measured them in PBE. A frozen 4f shell overstates the lanthanides' contraction. In our r²SCAN tests against measured cells, insulators' volumes were typically 2% too large with Pr or Nd and 1 to 2% too small with Dy to Tm, against 0.5% too large with Y, La or Lu."], "values": {"volume_Å3_per_atom": 17.09, "density_g_per_cm3": 18.32, "formation_energy_eV_per_atom": -1.063, "band_gap_eV": 0.0, "magnetic_order_without_4f_moments": "none"}, "structure": {"cell": {"a": 4.089}, "sites": [["Tm", "1a", 0, 0, 0], ["Pt", "3c", 0, 0.5, 0.5]], "relaxed_in": "PBE", "starting_structure": "a measured one from the Crystallography Open Database", "before_relaxation": {"space_group": "Pm-3m", "cell": {"a": 4.04}, "sites": [["Tm", "1a", 0, 0, 0], ["Pt", "3c", 0, 0.5, 0.5]]}}, "measured": ["Measured at an unlisted temperature: a = 4.040 Å (Erdmann and Keller, Journal of Solid State Chemistry 7, 40, 1973; COD 1523571). The relaxed volume is 3.7% larger."], "notes_on_the_results": {"notes": ["Relaxed TmPt₃: space group Pm-3m, 4 atoms in the primitive cell, 17.09 Å³ per atom, 18.32 g/cm³", "Neighbours: Tm has 12 Pt at 2.89 Å [cuboctahedron]. Pt has 4 Tm at 2.89 Å and 8 Pt at 2.89 Å [cuboctahedron].", "Formation energy: −1.063 eV per atom, from hcp Tm (space group P6_3/mmc) and fcc Pt (space group Fm-3m).", "Magnetism: no moments. No lower state came from starting with parallel spins. Tm's 4f moment is left out, since its 4f electrons are held in the core.", "Band gap (PBE): none, so it is a metal. The density of states at the Fermi level, averaged over about 0.1 eV, is 0.80 per eV per atom."]}, "run_times": {"this_calculation": ["Our DFT code, PBE single point, 4 runs (4 atoms): from 1 s (500 k-points, light settings) to 2 s (500 k-points, spin-polarised, light settings) on 4 vCPUs (AMD EPYC), summing to 7 s.", "Our DFT code, PBE relaxation, 2 runs (4 atoms): 4 s (9×9×9 k-mesh, 5 steps) and 14 s (3,456 k-points, 4 steps) on 4 vCPUs (AMD EPYC).", "Our DFT code, PBE single point with band energies (4 atoms, 686 k-points, bands at 140 k-points): 4 s on 4 vCPUs (AMD EPYC).", "Together these used 1.9 vCPU-minutes."]}}